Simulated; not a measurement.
{"formula": "C14H8Cl4K2O5", "space_group": "C2/c", "property": "electric field gradients and quadrupole couplings", "method": {"name": "r²SCAN+rVV10", "program": "dft", "known_error": "In our tests on 74 crystals, 83 quadrupole couplings of various elements lay typically 10% from the measured ones, and within 25% four times in five, though small ones can be far off."}, "notes": ["The gradients are for atoms at rest. Vzz is the tensor's principal value of largest size. A coupling is the size of eQVzz/h, for the isotope's tabulated quadrupole moment Q (Stone, IAEA, INDC(NDS)-0833, 2021). A site's number counts its element's sites in the structure's order.", "Our tests had no ²H. Where water or a CH₃, NH₃ or NH₄ group turns, a measured coupling is an average, and can be far smaller.", "The remaining notes are on the crystal's structure and ground state.", "The gap in r²SCAN+rVV10 is typically 20 to 30% too narrow, by our tests."], "caution": "Some of these results are doubtful; see the notes after them.", "values": {"sites": {"K": {"Vzz_1e21_V_per_m2": -1.77, "asymmetry": 0.67, "isotope": "39K", "quadrupole_coupling_size_MHz": 2.58, "highest_NQR_line_MHz": 1.39}, "H1": {"Vzz_1e21_V_per_m2": 3.16, "asymmetry": 0.11, "isotope": "2H", "quadrupole_coupling_size_MHz": 0.219, "highest_NQR_line_MHz": 0.17}, "H2": {"Vzz_1e21_V_per_m2": 2.89, "asymmetry": 0.06, "isotope": "2H", "quadrupole_coupling_size_MHz": 0.2, "highest_NQR_line_MHz": 0.153}, "H3": {"Vzz_1e21_V_per_m2": 2.88, "asymmetry": 0.06, "isotope": "2H", "quadrupole_coupling_size_MHz": 0.199, "highest_NQR_line_MHz": 0.152}, "H4": {"Vzz_1e21_V_per_m2": 2.86, "asymmetry": 0.08, "isotope": "2H", "quadrupole_coupling_size_MHz": 0.197, "highest_NQR_line_MHz": 0.152}, "C1": {"Vzz_1e21_V_per_m2": 3.62, "asymmetry": 0.13}, "C2": {"Vzz_1e21_V_per_m2": 2.02, "asymmetry": 0.34}, "C3": {"Vzz_1e21_V_per_m2": 3.21, "asymmetry": 0.14}, "C4": {"Vzz_1e21_V_per_m2": -3.37, "asymmetry": 0.78}, "C5": {"Vzz_1e21_V_per_m2": 2.54, "asymmetry": 0.28}, "C6": {"Vzz_1e21_V_per_m2": 2.04, "asymmetry": 0.28}, "C7": {"Vzz_1e21_V_per_m2": -3.58, "asymmetry": 0.59}, "O1": {"Vzz_1e21_V_per_m2": 11.8, "asymmetry": 1.0, "isotope": "17O", "quadrupole_coupling_size_MHz": 7.29, "highest_NQR_line_MHz": 1.93}, "O2": {"Vzz_1e21_V_per_m2": -13.4, "asymmetry": 0.49, "isotope": "17O", "quadrupole_coupling_size_MHz": 8.3, "highest_NQR_line_MHz": 2.39}, "O3": {"Vzz_1e21_V_per_m2": -12.8, "asymmetry": 0.57, "isotope": "17O", "quadrupole_coupling_size_MHz": 7.89, "highest_NQR_line_MHz": 2.24}, "Cl1": {"Vzz_1e21_V_per_m2": 35.0, "asymmetry": 0.14, "Vzz_axis": "towards a neighbouring C", "isotope": "35Cl", "quadrupole_coupling_size_MHz": 69.2, "highest_NQR_line_MHz": 34.7}, "Cl2": {"Vzz_1e21_V_per_m2": 35.1, "asymmetry": 0.16, "Vzz_axis": "towards a neighbouring C", "isotope": "35Cl", "quadrupole_coupling_size_MHz": 69.4, "highest_NQR_line_MHz": 34.8}}}, "structure": {"cell": {"a": 31.511, "b": 4.124, "c": 12.873, "beta": 94.52}, "sites": [["K", "8f", 0.0325, 0.2235, 0.3938], ["H", "8f", 0.0219, 0.3519, 0.7247], ["H", "8f", 0.1129, 0.057, 0.7583], ["H", "8f", 0.187, 0.2615, 0.7707], ["H", "8f", 0.2066, 0.2095, 0.9809], ["C", "8f", 0.071, 0.2874, 0.1127], ["C", "8f", 0.1168, 0.1814, 0.1124], ["C", "8f", 0.1336, -0.0001, 0.6976], ["C", "8f", 0.1439, 0.2496, 0.0346], ["C", "8f", 0.175, 0.1142, 0.7053], ["C", "8f", 0.186, 0.1466, 0.0412], ["C", "8f", 0.2009, 0.0373, 0.6265], ["O", "4e", 0, 0.792, 0.25], ["O", "8f", 0.0475, 0.2779, 0.029], ["O", "8f", 0.0591, 0.3701, 0.2002], ["Cl", "8f", 0.1273, 0.4753, 0.9243], ["Cl", "8f", 0.2469, 0.3258, 0.3651]], "relaxed_in": "r²SCAN+rVV10", "starting_structure": "a measured one from the Crystallography Open Database"}, "ground_state": {"method": "r²SCAN+rVV10", "program": "dft", "energy_above_hull_meV_per_atom": 253, "magnetic_order": "none"}, "notes_on_the_results": {"notes": ["By Löwdin's projections, Cl1's p orbital along the axis of Vzz holds 1.27 electrons, and the two across it 1.93 each on average; Cl2's p orbital along the axis of Vzz holds 1.27 electrons, and the two across it 1.93 each on average. These counts move charge from anions to cations, so they compare only between sites with like neighbours, and to about 0.03 electron. In our tests such counts followed large changes of a gradient, but not always those of about 10%.", "Where the asymmetry is near 1, Vzz's sign and axis say little."]}, "run_times": {"this_property": ["r²SCAN+rVV10 single point with electric field gradients (66 atoms, 60 k-points): 27 s on 16 vCPUs (AMD EPYC).", "r²SCAN+rVV10 single point (66 atoms, 60 k-points): 47 s on 16 vCPUs (AMD EPYC).", "Together these used 20 vCPU-minutes."]}}